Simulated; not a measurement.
{"material": "amorphous La₀.₅Ta₀.₅O₁.₂₂N₀.₅₂ on 3C-SiC", "family": "amorphous insulators on silicon, germanium and other cubic channels", "design": {"channel": "3C-SiC", "host": "Ta", "guest": "La", "share": 0.5, "nitrogen": 0.3}, "what": "band alignment of amorphous La₀.₅Ta₀.₅O₁.₂₂N₀.₅₂ and 3C-SiC(001), as the mean of 10 stacks", "method": "A stack is periodic, with two abrupt interfaces on 3C-SiC(001), and has no native oxide, interlayer, hydrogen or fixed charge. Both of the channel's faces end in Si. The insulator has just enough extra anions to take the electrons of the faces' cut bonds. The insulator was melted and quenched between the faces by the learned potential PET-MAD, with every mass set to 25 u, under restraints that keep the channel whole, its back bonds free of anions, the anions apart and the film unpolarised. Then r²SCAN relaxed it for up to about eight steps at one k-point, with the channel's inner planes held, and lined up the two sides by the potentials at their atoms. The insulator's edges are medians over 6 cells of the glass alone, which PET-MAD quenched and r²SCAN relaxed. They are from PBE0 with 1/ε∞ of exact exchange, in one snapshot of PET-MAD's zero-point and 300 K vibrations. The channel's edges are HSE06's at r²SCAN's lattice, with the valence edge raised as spin–orbit coupling raises r²SCAN's. The code is our DFT code, but for the channel's lattice and spin–orbit shift and the glass's ε∞, which are VASP's. The optical permittivity is from r²SCAN in VASP.", "check_against_measurements": {"summary": "This method failed its check, against internal photoemission from one group on 12 channels and photoemission from seven groups on silicon. Between channels, a change in the insulator's conduction edge over the channel's valence edge was 0.68 eV off (root mean square), where 0.5 was allowed and predicting no change gives 0.70. A change of insulator was 0.69 eV off for electrons, against 0.64, and 0.87 for holes, against 0.92. Without silica, both were about twice as far off as predicting no change. Against internal photoemission, the conduction edges of insulators other than silica lay 0.5 eV too low on silicon, on average, and 0.5 eV too high on germanium. Barriers for holes were 0.7 eV too high on average, and Al₂O₃'s and HfO₂'s on silicon 0.9 to 2.3 eV too high. Nine of the alloy channels weren't compared, SiGe among them. The channel's gap, which the barrier for electrons subtracts, is unchecked, as are the density, the permittivity and the bonds.", "properties": {}}, "caveats": ["The potential feels no long-range field, and it sets where the ions near the interface end up, and so the interface's dipole. Melting eight pairs again in r²SCAN moved their mean barriers by up to 0.7 eV, and the standard errors leave that out.", "A stack has a gap if r²SCAN gives it over 0.3 eV at its one k-point. The others are averaged in, and the mean is unsound if they are the majority.", "By our own rule, a cell is partly crystallised if its cations' strongest Bragg peak is over half a perfect crystal's. Glassy ones have 0.15 to 0.4 of it, and some lie between.", "The hybrid's gaps of these glasses can miss those of real films by about 2 eV either way. Silica's is 9.9 eV against a measured 8.9 (Afanas'ev and Stesmans, 2000)."], "percent_of_stacks_with_a_gap": 100.0, "channel_gap_ev": 2.221, "values": {"electron_barrier_ev": 1.089, "hole_barrier_ev": 0.935, "insulator_gap_ev": 4.245, "density_g_cm3": 7.178, "optical_permittivity": 4.881}, "standard_errors_of_sampling": {"electron_barrier_ev": 0.155, "hole_barrier_ev": 0.131, "insulator_gap_ev": 0.105, "density_g_cm3": 0.072, "optical_permittivity": 0.08}, "standard_deviation_between_stacks_ev": 0.357, "with_the_glass_edges_from": {"r2scan": {"electron_barrier_ev": 0.672, "hole_barrier_ev": 0.35}, "hse06": {"electron_barrier_ev": 1.017, "hole_barrier_ev": 0.855}, "dielectric_dependent_pbe0_at_rest": {"electron_barrier_ev": 1.233, "hole_barrier_ev": 1.008}}, "partly_crystallised_but_counted_with_the_rest": {"stacks": "0 of 10", "cells_of_the_glass": "0 of 6"}, "definitions": "The barrier for holes is the channel's valence edge less the insulator's, and that for electrons is the insulator's conduction edge less the channel's. By our own rule, the glass's valence edge passes over one filled level for every 20 anions, which in oxides usually puts it 0.2 to 0.7 eV under the highest, and with nitrogen can put it further. Its conduction edge passes over up to as many empty levels that are spread over fewer than ten atoms.", "run_times": ["r²SCAN and HSE06 on the channel's crystal in our DFT code (8 atoms): 9 s on 16 vCPUs (AMD EPYC).", "melt, quench and vibrations of the glass with PET-MAD, 6 runs (93 atoms): 2,244 to 2,349 s each on 4 vCPUs (AMD EPYC).", "r²SCAN relaxation of the glass in our DFT code, 6 runs (93 atoms): 164 to 508 s each on 16 vCPUs (AMD EPYC, Intel Xeon).", "levels of the glass in our DFT code, once with HSE06 and twice with dielectric-dependent PBE0, 6 runs (93 atoms): 208 to 1,402 s each on 16 vCPUs (AMD EPYC, Intel Xeon).", "melt and quench of the insulator on the channel with PET-MAD, 10 runs (224 atoms): 873 to 1,614 s each on 16 vCPUs (AMD EPYC).", "r²SCAN relaxation of the stack in our DFT code, 10 runs (224 atoms): 116 to 473 s each on 16 vCPUs (AMD EPYC, Intel Xeon)."]}